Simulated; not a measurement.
{"reaction": "[TiO(C₂H₄O₂)(H₂O)₄]²⁺ ⇌ [TiO(C₂H₃O₂)(H₂O)₄]⁺ + H⁺", "what": "Loss of a proton from Ti(IV) with 1 × acetate, at a net charge of +2", "ligand": {"name": "acetate", "as_a_neutral_molecule": "C₂H₄O₂", "SMILES_without_its_movable_protons,_and_with_its_donors_numbered": "[O-:1]C(C)=[O:2]"}, "about": "An equilibrium in water at 25 °C and infinite dilution, of the sort that decides what wet etches, cleans and polishes dissolve and keep in solution. A complex here has one central atom, and is given in its lowest form found, with whatever number of bound waters that has. Ions and ligands are crossed to fill series, so many of these species would really precipitate, polymerise or react further, or form too slowly to be seen, and none of that is considered.", "series": ["Loss of a proton from M(IV) with 1 × acetate, at a net charge of +2", "Loss of a proton from Ti(IV) with 1 × L, at a net charge of +2", "Loss of a proton from Ti(IV) with n × acetate, at a net charge of +2", "Loss of a proton from Ti(IV) with 1 × acetate, at a net charge of q"], "method": {"solvent": "There are two models of the water, both inside a continuum. The fuller one gives each solute 12 explicit outer waters, beyond any that are bound to its centre. The other has no outer waters. The continuum has no hydrogen bonds, and hydrates small or highly charged ions too weakly, so without outer waters a reaction that neutralises charge is often too favourable by many powers of ten.", "structures": "The learned potential OrbMol-v2, with a cheap continuum and corrections from DFT, searched the number of bound waters, the donors, the protons' places, the shape and the conformation. The lowest forms were then relaxed in B3LYP-D4 by PySCF, in C-PCM water with SMD's radii, with def2-SVP on H to F, def2-TZVP on heavier atoms (less the main groups' f functions), and diffuse functions on N, chalcogens and halogens. They were ranked by their free energy in ωB97M-V, the main method, less 8 kJ/mol for each bound water, which is our estimate of its gain from outer waters. The lowest was given outer waters, as were any close second and any likely form with one or two more bound waters, which may last only among outer ones. The lowest of those was then taken, by that method and the potential's vibrations, or by DFT's own where those were in doubt. It's used in every method. The model with no outer waters uses the form from which that cluster was begun, which needn't be its own lowest. Except under its clusters, a species is described below as it is with no outer waters.", "outer_waters": "The learned potential searched about 250 arrangements of the outer waters on that form, and B3LYP-D4 relaxed the whole of the likeliest cluster in which the solute keeps its protons and ligands. Its vibrations are from one-sided differences of DFT's forces, less the potential's estimate of their anharmonic error. A solute X has the chemical potential of X(H₂O)₁₂, less that of (H₂O)₁₂ at a twelfth of the liquid's concentration. One minimum so stands for the liquid's many arrangements. Bound waters may come off as it relaxes, which leaves more than 12 outer ones, and those further ones are subtracted at water's own chemical potential. The solute's conformation isn't searched again among the waters, so it may keep an inner hydrogen bond that they would really open. A free ligand, or an ion with only water's ligands, usually has the mean of two or three independent searches. Any CCSD(T) value with outer waters is ωB97M-V's, plus what CCSD(T) changes in the reaction without them, in which each proton is for this counted as H₃O⁺ less H₂O. There is none if a species has another form among the waters.", "free_energies": "All methods share the terms for nuclear motion: a rigid rotor with B3LYP-D4's unscaled harmonic vibrations, from differences of its forces, with Grimme's free-rotor entropy for modes under about 100 cm⁻¹. Small imaginary wavenumbers, which waters' nearly free turns often give, count as real. The terms include the spin's multiplicity and the symmetry number, which for a complex and its clusters is that of its donors on the nearest ideal polyhedron, halved if it's chiral and its ligand isn't. A linear complex has the whole molecule's, if that is larger. Other forms, conformers and orbital degeneracy aren't counted. Solutes are at 1 mol/L, and water is the pure liquid.", "stand_ins": "So it searched again, with a closed-shell element standing in for the centre, for the outer waters of [TiO(C₂H₄O₂)(H₂O)₄]²⁺, and for the outer waters of [TiO(C₂H₃O₂)(H₂O)₄]⁺. DFT relaxed both results with the real element, and the second was taken if it was clearly lower or a new form.", "energies": "Final energies are single points by PySCF, in the def2-TZVPD basis with density fitting, in SMD's continuum of water at 25 °C, with SMD18's radii for Br and I and at least 2 Å for each metal. Elements past Kr have def2's scalar-relativistic core potentials, and there is no other relativity, no spin–orbit coupling and no counterpoise correction. The second continuum is C-PCM, with 1.2 times the van der Waals radii (1.32 Å for H, and at least 2.4 Å for metals) and no surface tensions. The values in a vacuum are on the same structures. There most ions with two or more negative charges don't bind their last electrons, which only the basis holds in. CCSD(T) is a composite estimate of its basis limit in a vacuum, with ωB97M-V's solvation energy added: Hartree–Fock in quadruple zeta, MP2's correlation extrapolated from triple and quadruple zeta (both by PySCF), and Psi4's DLPNO-CCSD(T) less its local MP2 in triple zeta, with its normal cut-offs, but for a tight one on pairs and looser ones on triples. The bases are jun-cc-pV(n+d)Z for H, B to F and Al to Cl, cc-pwCVnZ for the d block, and aug-cc-pwCVnZ less its highest diffuse shell for the heavier p block, with core potentials from Cu on. The d block's outer cores and the heavier p block's d shells are correlated, and other cores are frozen. On 14 small reactions of ours, the local approximation was 0.014 eV (0.6% of their mean size) from canonical CCSD(T) on average, and at most 0.04 eV (3%), and bound every complex a little too weakly. The local approximation can err more for a metal's oxo ions than for other species. On seven such reactions it was within 0.04 eV of canonical CCSD(T) for four, and off by 1.0, 2.2 and 2.3 powers of ten for the rest, the last being for HMnO₄'s pKa with no outer waters, which it puts at −2.0 against the canonical −4.3 (about 50% off).", "water": "With outer waters, a water molecule's chemical potential is the step from (H₂O)₁₂ to (H₂O)₁₃, by the means of about 16 searches of each. Without them, it's that of one molecule in the continuum, at 55.34 mol/L.", "protons": "With outer waters, the proton's chemical potential is calculated, as the step from (H₂O)₁₂ to H⁺(H₂O)₁₂. Without them it isn't calculated: its hydration free energy is −1112.5 kJ/mol, which Tissandier and colleagues derived from measurements (as given by Kelly, Cramer and Truhlar, J. Phys. Chem. B 111, 408).", "properties": "Charges, spins and Wiberg's bond orders are of ωB97M-V's orbitals in SMD, in intrinsic atomic orbitals that are built on the free atoms' Hartree–Fock orbitals. The frontier levels are that calculation's too, where the lowest empty one is often a diffuse state, and the dipole is about the centre of mass.", "tests": "Of 464 species that were searched again with twice the starts, 13 came out over 14 kJ/mol lower with outer waters, which is 2.5 powers of ten in a constant, and 13 as much higher. The largest fall was 25 kJ/mol. Of 925 searches of outer waters on ions that had several, 1 ended over 25 kJ/mol above their middle one, or the lower of two. Such a stray is left out, but wouldn't be noticed in a complex with a ligand, which nearly always has only one. In 189 reactions with no outer waters, ωB97M-V/def2-QZVPPD was 2.9 kJ/mol from the main method on average (4.2% of their free energies' mean size). In 189 reactions with no outer waters, ωB97M-V by Psi4 was 0.9 kJ/mol from the main method on average (1.3% of their free energies' mean size).", "runs": "The runs below include those on rival forms, whose warnings needn't apply to the forms that are used."}, "results": [{"model": "with 12 outer waters", "equation": "[TiO(C₂H₄O₂)(H₂O)₄]²⁺ ⇌ [TiO(C₂H₃O₂)(H₂O)₄]⁺ + H⁺", "known_error": "Against 183 pKa values of complexes and oxoacids that were measured, or follow from measured constants, ωB97M-V's values with 12 outer waters were 1.6 powers of ten off on average (26% of their mean size), with a mean error of −0.3. The other methods' average misses were: PBE0-D3(BJ) 2.2, r²SCAN-D4 2.6, CCSD(T) 2.1 (on 81). Between like-charged cases that differ only in the ion or the ligand, the 1548 changes were off by 55% of their measured mean size, and 90% of the 1221 of a power of ten or more had the right sign. Within one oxidation state, the 563 changes were off by 80% of their measured mean size, and 85% of the 362 of a power of ten or more had the right sign. The check of ωB97M-V, whose marks were 2 powers of ten, 50% and 85%, was missed. For the 27 with this case's charges, the mean error was −0.4, with a standard deviation of 1.6. For the 3 with this ion, the mean error was −1.4. Too few have this ligand to give an error for those.", "scatter": "Independent searches of one solute's outer waters scatter by about 6 kJ/mol, which here is a standard deviation of about 1.4 in the value.", "pKa": {"ωB97M-V": -2.5, "PBE0-D3(BJ)": -1.4, "r²SCAN-D4": -3.6, "CCSD(T)": -2.2}, "agreement": "The 4 methods agree in sign, and span 2.2, or 88% of ωB97M-V's value. They share the structures and the model of the water, whose errors aren't in that spread."}, {"model": "with no outer waters", "equation": "[TiO(C₂H₄O₂)(H₂O)₄]²⁺ ⇌ [TiO(C₂H₃O₂)(H₂O)₄]⁺ + H⁺", "known_error": "Against 184 pKa values of complexes and oxoacids that were measured, or follow from measured constants, ωB97M-V's values with no outer waters were 3.7 powers of ten off on average (61% of their mean size), with a mean error of −1.6. The other methods' average misses were: PBE0-D3(BJ) 3.7, r²SCAN-D4 3.6, LC-ωPBE-D3(BJ) 3.8, CCSD(T) 4.3 (on 98). Between like-charged cases that differ only in the ion or the ligand, the 1583 changes were off by 91% of their measured mean size, and 87% of the 1256 of a power of ten or more had the right sign. Within one oxidation state, the 564 changes were off by 118% of their measured mean size, and 85% of the 363 of a power of ten or more had the right sign. The check of ωB97M-V, whose marks were 2 powers of ten, 50% and 85%, was missed. For the 27 with this case's charges, the mean error was −3.1, with a standard deviation of 2.6. For the 3 with this ion, the mean error was −6.1. Too few have this ligand to give an error for those.", "pKa": {"ωB97M-V": -7.7, "PBE0-D3(BJ)": -4.8, "r²SCAN-D4": -7.8, "LC-ωPBE-D3(BJ)": -4.3, "CCSD(T)": -5.8}, "agreement": "The 5 methods agree in sign, and span 3.5, or 45% of ωB97M-V's value. They share the structures and the model of the water, whose errors aren't in that spread.", "in_another_continuum": {"ωB97M-V in C-PCM": -12.2}}], "free_energy's_parts_kJ_per_mol": {"ωB97M-V energy in a vacuum": 623.6, "ωB97M-V SMD solvation": 489.0, "the protons' cited hydration": -1112.5, "B3LYP-D4 nuclear motion, with spin and symmetry": -43.8, "total with no outer waters": -43.7, "ωB97M-V change to the model with outer waters": 29.7, "total with 12 outer waters": -14.0}, "species": [{"species": "[TiO(C₂H₄O₂)(H₂O)₄]²⁺", "spin": "singlet", "coordination_number": 6, "shape": "distorted octahedral", "opposite_each_other": ["H₂O and H₂O", "H₂O and H₂O", "O and carboxyl O of C₂H₄O₂"], "bonds_to_the_centre": [{"donor": "carboxyl O of C₂H₄O₂", "B3LYP-D4_lengths_Å": [2.427], "ωB97M-V_bond_orders": [0.15]}, {"donor": "O", "B3LYP-D4_lengths_Å": [1.612], "ωB97M-V_bond_orders": [2.12]}, {"donor": "H₂O", "B3LYP-D4_lengths_Å": [2.051, 2.057, 2.062, 2.119], "ωB97M-V_bond_orders": [0.43, 0.42, 0.41, 0.34]}], "ωB97M-V_charges_e": {"Ti": 1.46, "C₂H₄O₂": 0.16, "H₂O, on average": 0.23, "O": -0.53}, "the_ligands'_movable_protons_are_on": {"carboxyl O": 1}, "most_positive_proton": {"on": "O", "ωB97M-V_charge_e": 0.46, "B3LYP-D4_bond_length_Å": 0.972}, "ωB97M-V_levels_eV": {"highest filled": -11.518, "lowest empty": -0.198}, "ωB97M-V_dipole_D": 8.17, "ωB97M-V_SMD_solvation_energy_kJ_per_mol": -889.6, "CCSD_T1_diagnostic": 0.0213, "B3LYP-D4_zero_point_energy_kJ_per_mol": 430.7, "symmetry_number": 4, "searched": {"relaxations by the learned potential": 528, "constitutions ranked by DFT": 70, "forms that DFT began to relax": 13}, "other_forms": [{"form": "[Ti(C₂H₄O₂)(OH)₂(H₂O)₃]²⁺", "spin": "singlet", "shape": "octahedral", "donors": {"carboxyl O of C₂H₄O₂": 1, "H₂O": 3, "OH": 2}, "the_ligands'_movable_protons_are_on": {"carboxyl O": 1}, "free_energy_above_it_with_no_outer_waters_kJ_per_mol": {"ωB97M-V": 10.9, "PBE0-D3(BJ)": 5.4, "r²SCAN-D4": -2.7, "LC-ωPBE-D3(BJ)": 16.2}}, {"form": "[TiO(C₂H₄O₂)(H₂O)₅]²⁺", "spin": "singlet", "shape": "pentagonal bipyramidal", "donors": {"carboxyl O of C₂H₄O₂": 1, "H₂O": 5, "O": 1}, "the_ligands'_movable_protons_are_on": {"carboxyl O": 1}, "free_energy_above_it_with_no_outer_waters_kJ_per_mol": {"ωB97M-V": 30.4, "PBE0-D3(BJ)": 34.5, "r²SCAN-D4": 24.9, "LC-ωPBE-D3(BJ)": 38.3}}], "B3LYP-D4_harmonic_wavenumbers_cm⁻¹": "55i 19 35 44 82 103 111 118 132 159 163 167 181 183 200 202 219 240 244 266 334 393 424 437 442 464 480 508 604 606 621 630 680 721 918 1001 1031 1048 1215 1300 1377 1403 1416 1558 1566 1572 1587 1737 3046 3127 3188 3553 3722 3723 3725 3729 3782 3800 3806 3806", "B3LYP-D4_atoms_Å": "Ti 0.000 0.000 0.000; O -1.082 -2.143 0.358; C -1.270 -2.876 1.323; C -1.939 -4.209 1.246; O -0.844 -2.459 2.516; H -2.783 -4.238 1.952; H -2.286 -4.399 0.224; H -1.222 -4.987 1.553; O -0.130 0.151 2.041; O -1.988 0.468 -0.246; O 1.756 -1.131 0.357; O 0.140 -0.789 -1.900; O 0.601 1.464 -0.305; H -1.047 -3.079 3.240; H 0.398 0.771 2.572; H -0.300 -0.664 2.561; H -2.682 -0.204 -0.360; H -2.280 1.285 -0.686; H 1.907 -1.462 1.260; H 1.940 -1.873 -0.245; H 0.256 -0.234 -2.689; H -0.316 -1.607 -2.164", "forms_compared_with_outer_waters": {"about": "Each is from its own search, and as DFT left it. Their free energies are by ωB97M-V and the learned potential's vibrations, and are unsure by about 10 kJ/mol. ", "forms": [{"form": "[TiO(C₂H₄O₂)(H₂O)₄]²⁺", "spin": "singlet", "shape": "octahedral", "donors": {"carboxyl O of C₂H₄O₂": 1, "H₂O": 4, "O": 1}, "the_ligands'_movable_protons_are_on": {"carboxyl O": 1}, "free_energy_kJ_per_mol": 0}, {"form": "[Ti(C₂H₄O₂)(OH)₂(H₂O)₃]²⁺", "spin": "singlet", "shape": "octahedral", "donors": {"carboxyl O of C₂H₄O₂": 1, "H₂O": 3, "OH": 2}, "the_ligands'_movable_protons_are_on": {"carboxyl O": 1}, "free_energy_kJ_per_mol": 15}, {"form": "[TiO(C₂H₄O₂)(H₂O)₅]²⁺", "spin": "singlet", "shape": "pentagonal bipyramidal", "donors": {"carboxyl O of C₂H₄O₂": 1, "H₂O": 5, "O": 1}, "the_ligands'_movable_protons_are_on": {"carboxyl O": 1}, "free_energy_kJ_per_mol": 28}]}, "its_clusters_with_outer_waters": [{"hydrogen_bonds_given_to_the_outer_waters": 8, "hydrogen_bonds_taken_from_them": 3, "ωB97M-V_charge_on_them_e": 0.69, "B3LYP-D4_bonds_to_the_centre_Å": {"carboxyl O of C₂H₄O₂": [2.536], "O": [1.64], "H₂O": [2.032, 2.038, 2.04, 2.071]}, "ωB97M-V_chemical_potential_less_that_with_no_outer_waters_kJ_per_mol": -51.9}], "the_first_cluster's_B3LYP-D4_atoms_Å": "Ti 0.000 0.000 0.000; O -1.885 -1.598 0.570; C -1.961 -2.399 1.509; C -2.972 -3.501 1.559; O -1.118 -2.283 2.507; H -3.539 -3.444 2.500; H -3.648 -3.438 0.699; H -2.444 -4.468 1.550; O 0.118 0.071 2.035; O -1.553 1.303 -0.137; O 1.080 -1.764 0.114; O -0.498 -0.645 -1.868; O 1.182 1.085 -0.341; H -1.161 -3.010 3.251; H 1.016 0.270 2.443; H -0.250 -0.731 2.476; H -2.471 0.918 -0.266; H -1.412 2.003 -0.853; H 1.589 -1.955 0.953; H 1.700 -1.945 -0.648; H -0.244 -0.025 -2.609; H -0.323 -1.583 -2.192; O 0.136 -2.990 -2.848; H 1.095 -2.881 -2.651; H -0.149 -3.751 -2.317; O 2.781 0.519 -2.554; H 3.664 0.914 -2.360; H 2.256 0.733 -1.751; O 3.541 1.878 0.826; H 2.685 1.698 0.367; H 3.519 2.825 1.038; O -0.976 -4.024 4.316; H -1.413 -3.771 5.144; H 0.004 -3.958 4.490; O 2.619 -2.137 -2.034; H 3.482 -2.571 -1.958; H 2.793 -1.197 -2.308; O 2.499 -2.232 2.336; H 2.660 -1.303 2.633; H 3.370 -2.574 2.080; O -1.104 2.954 -2.121; H -0.545 2.407 -2.721; H -0.558 3.720 -1.887; O 0.333 1.134 -3.670; H 0.170 1.014 -4.618; H 1.304 1.035 -3.537; O 2.560 0.434 2.939; H 3.028 0.999 2.273; H 2.727 0.828 3.810; O -3.867 0.038 -0.409; H -3.396 -0.790 -0.179; H -4.136 -0.069 -1.334; O 5.084 1.661 -1.528; H 4.659 1.731 -0.642; H 5.824 1.047 -1.405; O 1.678 -3.696 4.569; H 2.201 -4.513 4.569; H 1.979 -3.197 3.773"}, {"species": "[TiO(C₂H₃O₂)(H₂O)₄]⁺", "spin": "singlet", "coordination_number": 7, "shape": "distorted pentagonal bipyramidal", "opposite_each_other": ["H₂O and O"], "bonds_to_the_centre": [{"donor": "carboxyl O of C₂H₃O₂", "B3LYP-D4_lengths_Å": [2.136, 2.138], "ωB97M-V_bond_orders": [0.38, 0.38]}, {"donor": "O", "B3LYP-D4_lengths_Å": [1.632], "ωB97M-V_bond_orders": [2.02]}, {"donor": "H₂O", "B3LYP-D4_lengths_Å": [2.158, 2.165, 2.165, 2.308], "ωB97M-V_bond_orders": [0.32, 0.32, 0.32, 0.18]}], "ωB97M-V_charges_e": {"Ti": 1.41, "C₂H₃O₂": -0.49, "H₂O, on average": 0.17, "O": -0.61}, "most_positive_proton": {"on": "O", "ωB97M-V_charge_e": 0.445, "B3LYP-D4_bond_length_Å": 0.972}, "ωB97M-V_levels_eV": {"highest filled": -11.248, "lowest empty": 0.456}, "ωB97M-V_dipole_D": 16.69, "ωB97M-V_SMD_solvation_energy_kJ_per_mol": -400.5, "CCSD_T1_diagnostic": 0.0226, "B3LYP-D4_zero_point_energy_kJ_per_mol": 402.5, "symmetry_number": 1, "searched": {"relaxations by the learned potential": 176, "constitutions ranked by DFT": 32, "forms that DFT began to relax": 9}, "other_forms": [{"form": "[TiO(C₂H₄O₂)(OH)(H₂O)₃]⁺", "spin": "singlet", "shape": "octahedral", "donors": {"carboxyl O of C₂H₄O₂": 1, "H₂O": 3, "OH": 1, "O": 1}, "the_ligands'_movable_protons_are_on": {"carboxyl O": 1}, "free_energy_above_it_with_no_outer_waters_kJ_per_mol": {"ωB97M-V": 9.3, "PBE0-D3(BJ)": 0.4, "r²SCAN-D4": 4.4, "LC-ωPBE-D3(BJ)": 7.2}}, {"form": "[Ti(C₂H₃O₂)(OH)₂(H₂O)₂]⁺", "spin": "singlet", "shape": "octahedral", "donors": {"carboxyl O of C₂H₃O₂": 2, "H₂O": 2, "OH": 2}, "free_energy_above_it_with_no_outer_waters_kJ_per_mol": {"ωB97M-V": 2.6, "PBE0-D3(BJ)": -6.3, "r²SCAN-D4": -4.4, "LC-ωPBE-D3(BJ)": 1.3}}], "B3LYP-D4_harmonic_wavenumbers_cm⁻¹": "44 66 67 116 119 126 143 169 170 192 202 208 218 225 237 239 252 265 273 287 337 352 369 399 415 454 489 490 603 631 644 659 707 973 992 1012 1051 1351 1385 1417 1519 1530 1551 1569 1570 1579 3046 3134 3175 3735 3741 3744 3760 3812 3818 3825 3839", "B3LYP-D4_atoms_Å": "Ti 0.000 0.000 0.000; O -0.825 1.928 0.406; C -1.422 1.507 1.448; C -2.304 2.384 2.268; O -1.240 0.277 1.720; H -3.315 2.352 1.826; H -2.365 2.016 3.300; H -1.949 3.422 2.238; O -0.438 -1.960 0.789; O -1.993 -0.370 -1.103; O 1.470 0.186 0.686; O 0.745 -1.409 -1.465; O 0.366 1.230 -1.743; H 0.357 0.827 -2.627; H -2.105 -0.024 -2.002; H -2.360 -1.268 -1.118; H -0.383 -2.713 0.177; H 1.648 -1.256 -1.790; H -0.189 2.026 -1.795; H -1.267 -2.055 1.287; H 0.194 -1.580 -2.248", "forms_compared_with_outer_waters": {"about": "Each is from its own search, and as DFT left it. Their free energies are by ωB97M-V and the learned potential's vibrations, and are unsure by about 10 kJ/mol. ", "forms": [{"form": "[TiO(C₂H₃O₂)(H₂O)₄]⁺", "spin": "singlet", "shape": "pentagonal bipyramidal", "donors": {"carboxyl O of C₂H₃O₂": 2, "H₂O": 4, "O": 1}, "free_energy_kJ_per_mol": 0}, {"form": "[TiO(C₂H₄O₂)(OH)(H₂O)₃]⁺", "spin": "singlet", "shape": "octahedral", "donors": {"carboxyl O of C₂H₄O₂": 1, "H₂O": 3, "OH": 1, "O": 1}, "the_ligands'_movable_protons_are_on": {"carboxyl O": 1}, "free_energy_kJ_per_mol": 25}]}, "its_clusters_with_outer_waters": [{"hydrogen_bonds_given_to_the_outer_waters": 8, "hydrogen_bonds_taken_from_them": 4, "ωB97M-V_charge_on_them_e": 0.41, "B3LYP-D4_bonds_to_the_centre_Å": {"carboxyl O of C₂H₃O₂": [2.15, 2.171], "O": [1.672], "H₂O": [2.093, 2.119, 2.149, 2.267]}, "ωB97M-V_chemical_potential_less_that_with_no_outer_waters_kJ_per_mol": -29.3}], "the_first_cluster's_B3LYP-D4_atoms_Å": "Ti 0.000 0.000 0.000; O -0.711 1.788 1.006; C -1.171 1.113 1.976; C -1.793 1.752 3.172; O -1.037 -0.149 1.877; H -2.557 1.094 3.607; H -0.999 1.902 3.923; H -2.216 2.731 2.913; O -0.268 -2.084 0.452; O -2.099 -0.053 -0.854; O 1.559 0.091 0.598; O 0.445 -1.006 -1.781; O 0.193 1.615 -1.359; H 0.401 1.496 -2.319; H -2.090 -0.082 -1.835; H -2.594 -0.857 -0.561; H 0.165 -2.743 -0.161; H 1.392 -0.986 -2.106; H 0.797 2.333 -1.020; H 0.040 -2.336 1.367; H -0.169 -0.856 -2.540; O 0.540 1.477 -4.055; H 0.540 2.332 -4.510; H 1.268 0.938 -4.464; O 0.894 -4.038 -0.980; H 0.623 -4.027 -1.911; H 1.853 -3.802 -0.992; O 2.425 -0.202 -5.028; H 3.207 0.200 -5.436; H 2.745 -0.584 -4.175; O 2.995 -1.036 -2.497; H 3.358 -0.269 -1.992; H 3.288 -1.837 -2.000; O 0.831 -2.852 2.773; H 0.593 -2.305 3.537; H 1.732 -2.549 2.508; O 3.494 -3.159 -0.829; H 3.483 -2.745 0.071; H 4.254 -3.760 -0.843; O 3.648 1.088 -0.895; H 4.491 1.038 -0.419; H 2.970 0.744 -0.266; O 2.119 2.352 2.184; H 1.940 1.496 1.737; H 3.047 2.297 2.459; O 3.119 -1.889 1.560; H 3.878 -1.538 2.051; H 2.617 -1.098 1.233; O 2.012 3.386 -0.449; H 2.005 3.214 0.520; H 2.746 2.813 -0.755; O -3.027 -2.382 0.230; H -2.061 -2.480 0.381; H -3.260 -3.086 -0.394; O -1.461 -0.268 -3.559; H -1.789 -0.803 -4.297; H -0.883 0.433 -3.946"}], "run_times": ["a search by a learned potential (OrbMol-v2, with a cheap continuum), with single points by B3LYP-D4 in C-PCM water in PySCF, 2 runs (3 to 25 atoms): 18 to 596 s each on 8 vCPUs (AMD EPYC).", "relaxation of the likeliest forms by B3LYP-D4 in C-PCM water, in PySCF, 3 runs (24 to 25 atoms): 658 to 786 s each on 8 vCPUs (AMD EPYC).", "a search by a learned potential (OrbMol-v2, with a cheap continuum), with single points and forces by B3LYP-D4 in C-PCM water in PySCF, 3 runs (24 to 25 atoms): 503 to 831 s each on 8 vCPUs (AMD EPYC, Intel Xeon).", "relaxation of the likeliest forms by B3LYP-D4 in C-PCM water, in PySCF (3 atoms): 17 s on 4 vCPUs (AMD EPYC).", "vibrations by B3LYP-D4 in C-PCM water, in PySCF (3 atoms): 5 s on 4 vCPUs (AMD EPYC).", "def2-TZVPD single points in PySCF, in four functionals in SMD water, and in ωB97M-V also in C-PCM and a vacuum, 13 runs (3 to 25 atoms): 11 to 1,516 s each on 4 vCPUs (AMD EPYC).", "vibrations by B3LYP-D4 in C-PCM water, in PySCF, 6 runs (18 to 25 atoms): 298 to 1,048 s each on 16 vCPUs (AMD EPYC, Intel Xeon).", "a search for forms with more bound waters by a learned potential (OrbMol-v2, with a cheap continuum), with single points by B3LYP-D4 in C-PCM water in PySCF (25 atoms): 89 s on 8 vCPUs (AMD EPYC).", "a search of outer waters by a learned potential (OrbMol-v2, with a cheap continuum), 5 runs (57 to 61 atoms): 732 to 2,147 s each on 32 vCPUs (AMD EPYC, Intel Xeon).", "relaxation with outer waters by B3LYP-D4 in C-PCM water, in PySCF, 10 runs (57 to 61 atoms): 868 to 2,412 s each on 16 vCPUs (AMD EPYC, Intel Xeon).", "a search of outer waters by a learned potential (OrbMol-v2, with a cheap continuum), with a closed-shell stand-in for the centre, 5 runs (57 to 61 atoms): 1,594 to 2,257 s each on 32 vCPUs (AMD EPYC).", "def2-TZVPD single points in PySCF, in three functionals in SMD water, 5 runs (57 to 61 atoms): 843 to 1,071 s each on 32 vCPUs (AMD EPYC, Intel Xeon).", "vibrations with outer waters by B3LYP-D4 in C-PCM water, in PySCF, 6 runs (57 to 58 atoms): 1,687 to 2,488 s each on 32 vCPUs (AMD EPYC, Intel Xeon)."]}